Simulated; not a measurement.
{"formula": "BaIr2Zn5", "space_group": "Immm", "property": "relaxed structure and formation energy", "method": {"name": "r²SCAN", "program": "our DFT code", "known_error": "On alloys and other crystals with few anions or none in our tests, it missed measured formation enthalpies by 0.05 eV per atom and volumes by 1.5% on average. Its competing phases and elements may have used any of our builds. Put on one zero, their energies agreed within 0.13 meV per atom in nine of ten, but about one magnetic run in fifty ended in another state."}, "notes": ["A learned potential took the relaxation's first steps, and DFT finished it. No distortion of lower symmetry was looked for, except any that an order of spins or orbitals brings, so the crystal may be unstable against one.", "The values with spin–orbit coupling rest on a further run, with no atom moved. All the others leave it out. In our tests on six compounds, our DFT code and VASP differed by 0.01 eV per atom on average in the coupling's effect on the formation energy.", "The hull is built from a list of measured and predicted phases of these elements, in the same method. Most of those were relaxed by a learned potential and then loosely by DFT, which in a few left the potential's cell as it was.", "In our tests the cohesive energies of 22 transition metals missed by 0.4 eV per atom on average, and a compound carries its elements' errors in proportion.", "The states at the Fermi level are averaged over about 0.1 eV.", "A label such as Zn1 counts that element's sites, in the structure's order.", "The formation energy is relative to bcc Ba, fcc Ir and hcp Zn.", "Our list of phases has no other structure of this formula, so none was compared."], "structure": {"cell": {"a": 4.232, "b": 7.406, "c": 10.426}, "sites": [["Ba", "2a", 0, 0, 0], ["Ir", "4j", 0.5, 0, 0.2677], ["Zn", "2d", 0.5, 0, 0.5], ["Zn", "8l", 0, 0.1795, 0.3131]], "relaxed_in": "r²SCAN", "before_relaxation": {"source": "a calculated one from the Alexandria database", "space_group": "Immm", "cell": {"a": 4.251, "b": 7.49, "c": 10.466}, "sites": [["Ba", "2a", 0, 0, 0], ["Ir", "4j", 0.5, 0, 0.265], ["Zn", "2d", 0.5, 0, 0.5], ["Zn", "8l", 0, 0.1809, 0.3197]]}}, "values": {"formation_energy_eV_per_atom": -0.274, "energy_above_hull_meV_per_atom": 85, "cohesive_energy_eV_per_atom": 3.23, "band_gap_eV": 0.0, "states_at_fermi_level_per_eV_per_atom": 0.41, "unenhanced_sommerfeld_coefficient_mJ_per_K2_per_mol_of_atoms": 0.97, "density_g_per_cm3": 8.63, "volume_Å3_per_atom": 20.42, "magnetic_order": "none", "formation_energy_with_spin_orbit_eV_per_atom": -0.262, "band_gap_with_spin_orbit_eV": 0.0, "states_at_fermi_level_with_spin_orbit_per_eV_per_atom": 0.41, "dimensions_of_bonding": 3, "is_polar": false, "nearest_neighbours_Å": {"Ir–Zn": 2.42, "Ba–Ir": 3.5}, "neighbours": {"Ba": "4 Ir at 3.50 Å, 14 Zn (4 at 3.52, 2 at 3.70 and 8 at 3.73 Å) and 2 Ba at 4.23 Å", "Ir": "7 Zn (1 at 2.42, 2 at 2.52 and 4 at 2.54 Å) and 2 Ba at 3.50 Å", "Zn1": "2 Ir at 2.42 Å (180° apart), 8 Zn at 3.17 Å and 2 Ba at 3.70 Å", "Zn2": "3 Ir (1 at 2.52 and 2 at 2.54 Å), 5 Zn (1 at 2.66, 2 at 2.70 and 2 at 3.17 Å) and 3 Ba (1 at 3.52 and 2 at 3.73 Å)"}, "lowest_mixture_of_other_formulas": [{"formula": "BaIrZn3", "space_group": "Imma", "share_of_atoms": 0.595, "formation_energy_eV_per_atom": -0.393, "structure_is_from": "OQMD"}, {"formula": "Ir4Zn9", "space_group": "I4/mmm", "share_of_atoms": 0.387, "formation_energy_eV_per_atom": -0.305, "structure_is_from": "our own calculations"}, {"formula": "BaIr2", "space_group": "P4_332", "share_of_atoms": 0.018, "formation_energy_eV_per_atom": -0.362, "structure_is_by_analogy": true}], "energy_above_that_mixture_meV_per_atom": 85}, "notes_on_the_results": {"notes": ["No lower state came from starting with parallel or opposed spins."]}, "run_times": {"relaxation_and_ground_state": ["The learned potential PET-MAD, first guess at the structure, which DFT may not use (8 atoms): 17 s on 4 vCPUs (AMD EPYC).", "Our DFT code, r²SCAN single point, 7 runs (8 atoms): from 10 s (72 k-points, spin-polarised) to 29 s (288 k-points, spin-polarised, light settings) on 4 vCPUs, summing to 2.0 min.", "Our DFT code, r²SCAN single point, 4 runs (16 atoms, 144 k-points, spin-polarised, light settings): 13 to 17 s each on 16 vCPUs (AMD EPYC), summing to 56 s.", "Our DFT code, r²SCAN relaxation, 2 runs (8 atoms): 11 s (288 k-points, 6 steps) and 13 s (540 k-points, 4 steps) on 16 vCPUs (AMD EPYC).", "Our DFT code, r²SCAN single point with band energies (8 atoms, 288 k-points, bands at 244 k-points): 16 s on 16 vCPUs (AMD EPYC).", "Our DFT code, r²SCAN single point with density of states (8 atoms, 135 k-points, 1,080-point k-mesh for the density of states): 11 s on 16 vCPUs (AMD EPYC).", "Our DFT code, r²SCAN+SOC single point with density of states (8 atoms, 135 k-points, 1,080-point k-mesh for the density of states): 26 s on 16 vCPUs (AMD EPYC).", "Together these used 45 vCPU-minutes."]}}